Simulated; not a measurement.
{"formula": "Sc3VNi12", "space_group": "P4/mmm", "property": "magnetic ground state among collinear orders", "method": {"name": "r²SCAN", "program": "dft", "known_error": "On metals of V to Ni other than oxides and halides in our tests, it told rightly whether a magnet has a net moment or is an antiferromagnet in 82 of 96, made strong magnets' net moments 14% too large on average, and gave moments to 13 of 22 that have no magnetic order. Its competing phases and elements may have used any of our builds. Put on one zero, their energies agreed within 0.13 meV per atom in nine of ten, but about one magnetic run in fifty ended in another state."}, "notes": ["The moments are spins alone, and a site's is that within a sphere whose radius is about 0.4 of its atom's shortest bond.", "A label such as Sc1 counts that element's sites, in the structure's order.", "Moments that are too large can reverse the polarisation's sign, as they do in iron.", "In our tests r²SCAN made most magnetic metals' net moments too large, a few by over half. A weak moment can be several times too large, and even a large one may not be real."], "caution": "Some of these results are doubtful; see the notes after them.", "structure": {"cell": {"a": 3.631, "c": 14.523}, "sites": [["Sc", "1a", 0, 0, 0], ["Sc", "2g", 0, 0, 0.2535], ["V", "1b", 0, 0, 0.5], ["Ni", "1c", 0.5, 0.5, 0], ["Ni", "1d", 0.5, 0.5, 0.5], ["Ni", "2h", 0.5, 0.5, 0.2576], ["Ni", "4i", 0, 0.5, 0.1275], ["Ni", "4i", 0, 0.5, 0.3868]], "relaxed_in": "r²SCAN", "starting_structure": "a calculated one from the Alexandria database"}, "values": {"magnetic_order": "ferromagnetic", "kind_of_order_is_decided_in_this_method": false, "net_moment_μB_per_formula_unit": 1.02, "magnetisation_T": 0.062, "site_moments_μB": {"Sc1": -0.07, "Sc2": -0.04, "V": -0.07, "Ni1": 0.31, "Ni2": 0.06, "Ni3": 0.09, "Ni4": 0.23}, "spin_polarisation_at_fermi_level_percent": -75, "list_of_orders": [{"order": "parallel spins", "energy_meV_per_magnetic_atom": 0}, {"order": "spins opposed in all of the Ni4–Ni4 pairs at 10.82 Å", "energy_meV_per_magnetic_atom": 0.5}, {"order": "no moments", "energy_meV_per_magnetic_atom": 10.0}]}, "ground_state": {"method": "r²SCAN", "program": "dft", "energy_above_hull_meV_per_atom": 20}, "notes_on_the_results": {"notes": ["By their coarse meshes of k-points, the list's energies can be several meV off.", "The polarisation is averaged over about 0.1 eV, and is negative since it favours the minority spin.", "The magnetic order is undecided, since the lowest states are too close to rank with confidence. One of them has opposed spins and no net moment, and the values are for another. DFT often gives a metal weak moments that the real one lacks, so this one's may not be real.", "This is the lowest state found from 14 collinear starts. The list's distances and energies, per magnetic atom, are from rougher runs with fewer k-points, on the structure relaxed from parallel spins. With the full k-points, and relaxed only where that promised a gain, the best other state lies 0.6 meV per magnetic atom higher. The atoms that count as magnetic here are 5/12 of the Ni."]}}